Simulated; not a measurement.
{"title": "First ligand exchange, on Si(100)-(2×1), with one OH and one H on each dimer, and every OH on the same side of the row: Zr(NMe₂)₄ binds at O–H and loses NMe₂ as HNMe₂", "sort": "first ligand exchange", "process": "Steps of this sort occur in a precursor's half-cycle of atomic layer deposition. These molecules and this surface are one of many combinations that were calculated for comparison, and need not be a working process.", "equation": "O–H* + Zr(NMe₂)₄ → O–Zr(NMe₂)₃* + HNMe₂", "notation": "A star marks what is bound to the surface. NMe₂ is dimethylamido.", "surface": "Si(100)-(2×1), with one OH and one H on each dimer, and every OH on the same side of the row", "molecules": ["Zr(NMe₂)₄, tetrakis(dimethylamido)zirconium (TDMAZ)", "HNMe₂, dimethylamine"], "series": [{"series": "on several surfaces: Zr(NMe₂)₄ binds at X–H and loses NMe₂ as HNMe₂", "what_changes": "the surface", "here": "Si(100)-(2×1), with one OH and one H on each dimer, and every OH on the same side of the row"}, {"series": "on Si(100)-(2×1), with one OH and one H on each dimer, and every OH on the same side of the row: M(NMe₂)₄ binds at O–H and loses NMe₂ as HNMe₂", "what_changes": "the central atom M", "here": "Zr"}, {"series": "on Si(100)-(2×1), with one OH and one H on each dimer, and every OH on the same side of the row: ZrL₄ binds at O–H and loses L as HL", "what_changes": "the ligand L", "here": "NMe₂"}, {"series": "on Si(100)-(2×1), with one OH and one H on each dimer, and every OH on the same side of the row: a precursor of Zr binds at O–H and loses NMe₂ as HNMe₂", "what_changes": "the rest of the precursor", "here": "Zr(NMe₂)₄"}, {"series": "on Si(100)-(2×1), with one OH and one H on each dimer, and every OH on the same side of the row: Zr(NMe₂)₄ loses one NMe₂ after another, the first as it arrives from the gas", "what_changes": "the number of ligands already lost", "here": 0}], "method": {"slab": "The slab was cut from the bulk crystal, with 7 atomic layers and an H-capped back. The lowest 2 layers and their H are held. The best arrangements from annealing with the learned potential PET-MAD-S were at most 0.01 eV lower in DFT. The cell has r²SCAN+rVV10's own lattice constants. For this record DFT relaxed all but the 32 held atoms of the slab's 84 (Si₅₆H₂₄O₄), in a periodic cell of 10.87 by 10.87 Å at 90° (1.18 nm²) that is 32.5 Å high. Any DFT that went into making the slab beforehand, as for its lattice constants, was done in our DFT code, another plane-wave PAW code.", "dft": "Plane-wave PAW DFT in VASP 6.6.1, with a cutoff of 500 eV, a 2×2 mesh of k-points shifted from Γ by 0.5 and 0.5 of a step, Gaussian smearing of 0.01 eV and a dipole correction. Each gas is one molecule in a box, at the same cutoff. The PAW datasets are VASP's C_GW_new, H_GW, N_GW_new, O_GW_new, Si and Zr_sv_GW, whose projectors are applied in real space on slabs. Structures were converged on r²SCAN+rVV10's own forces, to 0.03 eV/Å unless a doubt says otherwise, by our optimiser, in which a learned potential only chooses the next point. Each energy is then a single point from a fresh start, with its total moment held at a whole number. Where a closed shell on a slab had orbitals that polarise easily, or a narrow gap, a start with opposed moments was tried too, and a triplet if that won, if the gap was narrow or, in r²SCAN+rVV10, if one atom had filled and empty levels close together. A molecule with a small gap was tried at other total moments. Other methods began from r²SCAN+rVV10's moments, and on a slab kept an open shell's total. The lowest state is given, and that search can miss a lower one. The values in HSE06-D3(BJ), rev-vdW-DF2 and RPBE are such single points on r²SCAN+rVV10's structures, and not those methods' own minima or saddles. RPBE has no dispersion term, so can put a state that dispersion binds, as it does a large adsorbed molecule, far too high. Short launches in RPBE start each run, seed its spins, and print the charges of r²SCAN+rVV10's orbitals, which they then hold still. Their energies and forces, of which VASP can warn, aren't used.", "search": "Paths were searched with the potential PET-MAD (PET-MAD-S 1.6, learned from r²SCAN without spin), with D3(BJ) added. From 4 choices of reacting atoms it relaxed 221 poses with the bonds half made, tried to climb from 32 of them to saddles, and drove the bonds from 20 other starts, and found 26 paths, repeats included. The choices were of these sorts: at an OH bonded to one Si, with that group's own hydrogen; at an OH bonded to one Si, with that group's own hydrogen, from a start that also touches an OH bonded to one Si. A second learned potential made 135 further searches for saddles and relaxed 200 poses of the adsorbed gas. One of the lowest paths was then tried in DFT. A lower path, or another reaction altogether, may exist. Any barrier between the gas and the path's start wasn't searched for in DFT.", "clusters": "A value “on a cluster” is the slab's in HSE06-D3(BJ), plus the named method's less HSE06-D3(BJ)'s on C8H36N4O3Si5Zr, which is cut from each structure around the reacting atoms, with H on its 9 cut bonds. A gas is its own cluster. Those runs are PySCF's, all-electron and scalar-relativistic (X2C), with density fitting and no counterpoise correction. The functionals are in x2c-TZVPPall with added diffuse functions, and the VV10 and rVV10 terms are evaluated on densities that were converged without them. Whatever the cluster leaves out, such as most of a molecule's binding by dispersion, stays the hybrid's. As a test of the cut, the change from r²SCAN+rVV10 to HSE06-D3(BJ) in the reaction energy differs by 0.15 eV between cluster and slab, or 9% of that value. In six other cases, ωB97M-V's values on a cluster lay a mean 0.07 eV (6%) from its values on the whole slab in our DFT code, mostly binding more, and 0.19 eV (25%) for one adsorption.", "zero_point_terms": "They are harmonic, from the vibrations of 16 atoms at and around the reacting bonds, with all the others held. Each is for r²SCAN+rVV10's own states, and needn't suit a method whose value is between others. None is given for a value whose free molecule isn't wholly among those atoms. DFT's are from central differences of 0.03 Å, which soften the turning of an X–H, so that a free H₂'s or HF's reads up to about 200i cm⁻¹. "}, "known_errors": ["This sort of step missed our check against measurements. Against 4 measured apparent activation energies, of silanes with silica's OH and of water with Al–CH₃, with zero-point terms added, r²SCAN+rVV10 was off by 0.27 eV on average (31% of their mean size), and too low in 2. On the same structures the error was 0.26 eV (30%) in HSE06-D3(BJ), 0.28 eV (33%) in rev-vdW-DF2, 0.48 eV (56%) in RPBE. Of 5 differences over 0.3 eV between those cases, r²SCAN+rVV10 had the right sign in 3, and was off by 0.45 eV (55%) on average. One reference was measured in supercritical CO₂, and one is our slope through two measured rates. No barrier of a metal precursor, or on a nitride, was checked. As a rough test of energies, one molecule's ligand exchanges in r²SCAN+rVV10 released this share of a whole cycle's measured heat, which includes the film's condensation: 72% for Al₂O₃. These checks, and any counts of repeated searches, are from calculations in our DFT code, another code. On our DFT code's structures for 81 cases, VASP's barriers and energies differed from that code's by a mean 0.016 eV in r²SCAN+rVV10 (1.4% of their mean size), by 0.009 eV or less in HSE06-D3(BJ) and RPBE (under 1%), and by 0.031 eV in rev-vdW-DF2 (3%). In the 38 quickest of 64 cases that were repeated whole, r²SCAN+rVV10's values differed by a median 0.013 eV (1%). But three of those searches ended with another path or site, and had values up to fourfold, or 1.5 eV, apart.", "In 97 random steps of this kind, searched with one potential, a second search with twice the tries found a path more than 0.1 eV lower, or one with no barrier, in 16, where barriers averaged 0.9 eV. Three slower ones hadn't ended, and neither search can find a mechanism that wasn't among its routes.", "In our DFT code, a finer k-mesh moved barriers and reaction energies by under 0.01 eV on average (under 1%), and by 0.17 eV at most.", "Energies are electronic ones, extrapolated to no smearing, with no zero-point, thermal or entropy terms and no spin–orbit coupling. They hold for this slab and coverage, and the slab's size wasn't varied for this case."], "reacting_bonds": {"site_and_mechanism": "at an OH bonded to one Si, with that group's own hydrogen", "bonds_to_form": ["H84–N96", "Zr85–O83"], "bonds_to_break": ["O83–H84"], "bonds_free_to_break_or_stay": ["Zr85–N96"]}, "outcome": "No barrier was found along this path. DFT followed it downhill to the reacted state. It starts 0.17 eV below the reactants apart, with the gas's nearest atom 2.7 Å from one of the surface's. The gas can also stay whole, as the adsorbed complex, and the barrier from that is unknown. The path's largest rise is from the path's end to the products apart.", "values": [{"quantity": "barrier from the path's start to its end", "definition": "No saddle was found, in r²SCAN+rVV10. The other methods didn't test that.", "eV": {"r²SCAN+rVV10": 0.0}}, {"quantity": "largest rise, with further reactions", "definition": "Each method's own largest rise from one state to a later one, between the reactants and the products, among the states that it calculated, but for the adsorbed complex. In r²SCAN+rVV10 it's from the path's end to the products apart. It isn't that of the equation as written, since other bonds have changed too (in the path's end, H82–N114 formed).", "eV": {"r²SCAN+rVV10": 1.27, "HSE06-D3(BJ)": 1.17, "rev-vdW-DF2": 1.21, "RPBE": 0.13, "ωB97M-V on a cluster": 1.24}}, {"quantity": "adsorption energy", "definition": "The energy of the adsorbed complex less that of the reactants apart. It's negative where the gas binds, before it reacts. Only places near the reacting sites were searched.", "eV": {"r²SCAN+rVV10": -1.36, "HSE06-D3(BJ)": -1.35, "rev-vdW-DF2": -1.26, "RPBE": 0.57, "ωB97M-V on a cluster": -1.33}, "agreement": "The slab's 3 methods with dispersion agree on the sign, and span 0.10 eV, or 7% of r²SCAN+rVV10's value. RPBE, without dispersion, has the opposite sign to r²SCAN+rVV10."}, {"quantity": "reaction energy", "definition": "The energy of the products apart less that of the reactants apart. It's negative where the step releases energy. The surface after was relaxed from this path's end, and may not be in its lowest form.", "eV": {"r²SCAN+rVV10": -1.62, "HSE06-D3(BJ)": -1.75, "rev-vdW-DF2": -1.56, "RPBE": -0.83, "ωB97M-V on a cluster": -1.75}, "agreement": "The slab's 3 methods with dispersion agree on the sign, and span 0.19 eV, or 12% of r²SCAN+rVV10's value. RPBE, without dispersion, has the same sign as r²SCAN+rVV10."}, {"quantity": "reaction energy before anything leaves, with further reactions", "definition": "The energy of the path's end less that of the reactants apart. It isn't that of the equation as written, since other bonds have changed too (in the path's end, H82–N114 formed).", "eV": {"r²SCAN+rVV10": -2.88, "HSE06-D3(BJ)": -2.92, "rev-vdW-DF2": -2.77, "RPBE": -0.96, "ωB97M-V on a cluster": -2.98}, "agreement": "The slab's 3 methods with dispersion agree on the sign, and span 0.15 eV, or 5% of r²SCAN+rVV10's value. RPBE, without dispersion, has the same sign as r²SCAN+rVV10."}, {"quantity": "desorption energy of what leaves, with further reactions", "definition": "The energy of the products apart less that of the path's end. It includes the surface's relaxation afterwards, and no barrier to it was searched for. It isn't that of the equation as written, since other bonds have changed too (in the path's end, H82–N114 formed).", "eV": {"r²SCAN+rVV10": 1.27, "HSE06-D3(BJ)": 1.17, "rev-vdW-DF2": 1.21, "RPBE": 0.13, "ωB97M-V on a cluster": 1.24}}], "notes": ["A separate search over sites and conformers found no product of this equation alone that lies more than 0.05 eV below this path's.", "HSE06-D3(BJ)'s exact exchange is on VASP's coarser grid (PRECFOCK = Fast). "], "states": {"about": "All of these are r²SCAN+rVV10's, unless a key names another method. An atom's number is its place in the cell, and a bonded neighbour is any atom within about 1.3 times the sum of the covalent radii, which at a saddle can be a mere contact. Energies count from the surface before the step, with any arriving gas far away. Stiff vibrations are the harmonic ones above 1300 cm⁻¹, of the atoms around the reacting bonds alone. A slab's gap and edges are those of the whole thin slab at its k-points, surface states and underside included, so they aren't the material's own. Those points omit Γ, so they can overstate even the slab's gap, and serve only to compare states. Where a molecule has no bound empty level, its LUMO is a state of its box. The dipole is the whole cell's, and is positive where its positive end is on top. Bader's charges are left out where their basins were doubtful, and on a slab with covalent bonds between like atoms, where their signs can mislead. Hirshfeld's are on another scale, and are usually several times smaller. ", "in_order": [{"state": "the surface before the step", "is": "a minimum", "lengths_Å": {"O83–H84": 0.96}, "stiff_vibrations_per_cm": [3787], "bonded_neighbours_Å": {"O83": "H84 0.96, Si56 1.67", "H84": "O83 0.96"}, "hirshfeld_charges_e": {"O83": -0.3, "H84": 0.17}, "gap_eV": {"r²SCAN+rVV10": 1.55, "HSE06-D3(BJ)": 1.99}, "band_edges_from_the_vacuum_eV": {"r²SCAN+rVV10": {"highest_filled": -4.94, "lowest_empty": -3.39}, "HSE06-D3(BJ)": {"highest_filled": -5.25, "lowest_empty": -3.26}}, "dipole_e_Å": 0.22}, {"state": "the arriving gas", "is": "a molecule of ZrC₈H₂₄N₄", "lengths_Å": {"Zr85–N96": 2.06}, "bonded_neighbours_Å": {"Zr85": "N105 2.06, N87 2.06, N114 2.06, N96 2.06", "N96": "C95 1.44, C97 1.45, Zr85 2.06"}, "hirshfeld_charges_e": {"N96": -0.27}, "homo_lumo_gap_eV": {"r²SCAN+rVV10": 4.11, "HSE06-D3(BJ)": 4.74}}, {"state": "the adsorbed complex", "is": "a minimum off the path, the lowest that was found with the gas whole, which may lie at another site", "energy_eV": -1.36, "lengths_Å": {"Zr85–N96": 2.06, "Zr85–O75": 2.34, "Zr85–H76": 2.4}, "bonded_neighbours_Å": {"O75": "H76 1.01, Si50 1.69, Zr85 2.34", "H76": "O75 1.01", "Zr85": "N114 2.03, N96 2.06, N87 2.12, N105 2.23, O75 2.34", "N96": "C97 1.44, C95 1.45, Zr85 2.06"}, "hirshfeld_charges_e": {"O75": -0.28, "H76": 0.1, "N96": -0.26}, "gap_eV": {"r²SCAN+rVV10": 1.54, "HSE06-D3(BJ)": 1.99}, "dipole_e_Å": 0.42, "other_bonds_since_the_reactants": "O75–Zr85 formed"}, {"state": "the path's start", "is": "no minimum, but the point from which DFT's free relaxation began, as the potential's search placed it", "energy_eV": -0.17, "lengths_Å": {"H84–N96": 4.72, "Zr85–O83": 5.48, "O83–H84": 0.96, "Zr85–N96": 2.05}}, {"state": "the path's end", "is": "a minimum", "energy_eV": -2.88, "lengths_Å": {"H84–N96": 1.03, "Zr85–O83": 1.95, "O83–H84": 2.91, "Zr85–N96": 2.38}, "bonded_neighbours_Å": {"O83": "Si56 1.65, Zr85 1.95", "H84": "N96 1.03", "Zr85": "O83 1.95, N87 2.04, N105 2.05, N114 2.33, N96 2.38", "N96": "H84 1.03, C95 1.47, C97 1.47, Zr85 2.38"}, "hirshfeld_charges_e": {"O83": -0.4, "H84": 0.09, "N96": -0.14}, "gap_eV": {"r²SCAN+rVV10": 1.45, "HSE06-D3(BJ)": 1.89}, "dipole_e_Å": 1.13, "other_bonds_since_the_reactants": "H82–N114 formed, and O81–H82 parted"}, {"state": "the surface after the step", "is": "a minimum", "lengths_Å": {"Zr85–O83": 1.98}, "bonded_neighbours_Å": {"O83": "Si56 1.64, Zr85 1.98", "Zr85": "O83 1.98, N105 2.03, N87 2.03, N114 2.10"}, "hirshfeld_charges_e": {"O83": -0.41}, "gap_eV": {"r²SCAN+rVV10": 1.53, "HSE06-D3(BJ)": 1.97}, "band_edges_from_the_vacuum_eV": {"r²SCAN+rVV10": {"highest_filled": -4.3, "lowest_empty": -2.77}, "HSE06-D3(BJ)": {"highest_filled": -4.61, "lowest_empty": -2.64}}, "dipole_e_Å": 0.63}, {"state": "the leaving gas", "is": "a molecule of C₂H₇N", "lengths_Å": {"H84–N96": 1.01}, "bonded_neighbours_Å": {"H84": "N96 1.01", "N96": "H84 1.01, C97 1.45, C95 1.45"}, "hirshfeld_charges_e": {"H84": 0.1, "N96": -0.17}, "homo_lumo_gap_eV": {"r²SCAN+rVV10": 5.13, "HSE06-D3(BJ)": 5.61}}]}, "structures": {"about": "Positions in Å of the reacting groups and the atoms that hold them, with the vacuum along +z. The slab is periodic in its plane, so two bonded atoms may be printed a cell apart. The minima and saddles are r²SCAN+rVV10's.", "the path's start": "Si56 11.36 2.20 14.94; H82 8.66 0.52 16.97; O83 10.82 2.57 16.48; H84 11.35 3.21 16.97; Zr85 10.06 2.16 21.88; C86 7.35 3.70 21.29; N87 8.50 2.97 20.81; C88 8.44 2.75 19.37; H89 7.26 4.69 20.80; H90 6.40 3.17 21.09; H91 7.42 3.87 22.36; H92 7.55 2.17 19.07; H93 9.33 2.20 19.03; H94 8.42 3.70 18.81; C95 12.95 2.85 21.91; N96 11.65 3.44 21.68; C97 11.72 4.86 21.43; H98 13.48 3.32 22.75; H99 12.86 1.78 22.16; H100 13.61 2.91 21.02; H101 10.71 5.29 21.40; H102 12.22 5.10 20.48; H103 12.28 5.38 22.22; C104 9.62 3.47 24.63; N105 9.44 2.26 23.85; C106 8.77 1.24 24.62; H107 10.13 4.25 24.03; H108 10.24 3.29 25.52; H109 8.66 3.89 24.98; H110 8.66 0.32 24.05; H111 9.33 0.99 25.54; H112 7.76 1.57 24.94; C113 9.26 -0.65 21.41; N114 10.39 0.24 21.21; C115 11.49 -0.42 20.55; H116 8.40 -0.10 21.82; H117 8.92 -1.11 20.47; H118 9.49 -1.47 22.11; H119 12.30 0.29 20.35; H120 11.90 -1.24 21.15; H121 11.19 -0.85 19.58", "the path's end": "Si56 11.37 2.14 14.95; H82 9.17 0.17 17.69; O83 10.99 2.42 16.54; H84 12.39 4.68 17.75; Zr85 10.61 2.53 18.45; C86 8.36 3.67 20.38; N87 8.80 3.22 19.08; C88 7.71 3.13 18.12; H89 7.93 4.68 20.33; H90 7.59 3.01 20.80; H91 9.20 3.70 21.08; H92 6.93 2.42 18.45; H93 8.07 2.76 17.15; H94 7.23 4.11 17.95; C95 11.75 5.42 19.53; N96 11.49 4.74 18.25; C97 10.62 5.55 17.40; H98 10.82 5.50 20.09; H99 12.47 4.85 20.11; H100 12.14 6.43 19.36; H101 10.45 5.04 16.45; H102 11.06 6.53 17.20; H103 9.65 5.69 17.89; C104 12.06 2.06 21.20; N105 12.13 2.15 19.77; C106 13.47 1.97 19.25; H107 11.04 2.22 21.56; H108 12.70 2.82 21.69; H109 12.39 1.08 21.57; H110 13.48 2.03 18.15; H111 14.16 2.75 19.62; H112 13.90 0.99 19.52; C113 9.02 0.03 19.72; N114 9.83 0.34 18.54; C115 10.93 -0.62 18.41; H116 8.14 0.67 19.74; H117 8.70 -1.02 19.71; H118 9.60 0.20 20.64; H119 11.51 -0.41 17.50; H120 11.61 -0.54 19.27; H121 10.56 -1.65 18.34"}, "notes_on_the_results": {"doubts": ["By the path's end, H82–N114 formed, and O81–H82 parted too. The equation doesn't show that, and the energies include it."]}, "run_times": ["search for the step's paths with the learned potential PET-MAD and D3(BJ) (121 atoms): 3,690 s on 16 vCPUs (AMD EPYC).", "first guesses at the step's saddles with the learned potential PET-MAD and D3(BJ) (121 atoms): 591 s on 16 vCPUs (AMD EPYC).", "searches for saddles and their ends with a learned potential, and not DFT, 3 runs (121 atoms): 37 to 41 s each on one shared H100.", "relaxations with a learned potential, and not DFT, 2 runs (111 to 121 atoms): 43 to 59 s each on one shared H100.", "checks of the proposed structures with the learned potential PET-MAD and D3(BJ), 2 runs (121 atoms): 77 to 690 s each on 8 vCPUs (AMD EPYC).", "search for the lowest product with the learned potential PET-MAD and D3(BJ) (121 atoms): 1,371 s on 16 vCPUs (Intel Xeon).", "single points of a molecule or a capped cluster in HSE06-D3(BJ), ωB97M-V, r²SCAN+rVV10, in a triple-zeta basis, in PySCF, 2 runs (10 to 20 atoms): 35 to 117 s each on 8 vCPUs (AMD EPYC).", "single points of a molecule or a capped cluster in HSE06-D3(BJ), ωB97M-V, r²SCAN+rVV10, in a triple-zeta basis, in PySCF (37 atoms): 373 s on 16 vCPUs (AMD EPYC).", "single points of a molecule or a capped cluster in HSE06-D3(BJ), ωB97M-V, r²SCAN+rVV10, in a triple-zeta basis, in PySCF, 3 runs (47 to 57 atoms): 596 to 1,015 s each on 32 vCPUs (AMD EPYC, Intel Xeon)."]}